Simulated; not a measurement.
{"formula": "Na3ScCl6", "space_group": "P2_1/c", "property": "band gap under pressure", "method": {"name": "r²SCAN, from cells of slightly less and more volume with the shape and atoms relaxed, at 0 K", "program": "dft", "known_error": "In our tests of r²SCAN on nine mostly stiff crystals without moments, the gap's dE/d ln V was on average 1.0 eV from the measured one and its dE/dP 7 meV per GPa, though a soft crystal's error per GPa can be many times that."}, "notes": ["The remaining notes are on the crystal's structure and ground state.", "The gap of a halide in r²SCAN is typically 25 to 35% too narrow, by our tests."], "caution": "Some of these results are doubtful; see the notes after them.", "values": {"gap_slope_with_pressure_meV_per_GPa": -1.1, "gap_slope_with_log_volume_eV": 0.03, "least_direct_gap_slope_with_log_volume_eV": -0.07, "hydrostatic_bulk_modulus_GPa": 24.4}, "structure": {"cell": {"a": 6.653, "b": 7.142, "c": 11.884, "beta": 123.66}, "sites": [["Na", "2a", 0, 0, 0], ["Na", "4e", 0.2127, 0.086, 0.7455], ["Sc", "2d", 0.5, 0, 0.5], ["Cl", "4e", 0.1306, 0.1774, 0.4354], ["Cl", "4e", 0.2601, 0.7036, 0.4255], ["Cl", "4e", 0.4037, 0.0531, 0.2665]], "relaxed_in": "r²SCAN", "starting_structure": "a calculated one from the Materials Project"}, "ground_state": {"method": "r²SCAN", "program": "dft", "energy_above_hull_meV_per_atom": 0, "band_gap_eV": 4.48, "magnetic_order": "none"}, "notes_on_the_results": {"notes": ["With 2% less and more volume (steps of 0.02 in ln V), and the shape and atoms relaxed, the pressure changes by +0.51 and −0.47 GPa, which is a bulk modulus of 24.4 GPa. Each 1% of volume changes a by 0.41%, b by 0.21% and c by 0.43%, and the angles too.", "The r²SCAN gap changes by −2 meV when squeezed and by 0 meV when stretched, so dE/d ln V is 0.03 eV and dE/dP is −1.1 meV per GPa. The two sides differ, so that slope is rough.", "The least direct gap changes by +1 meV when squeezed and by −2 meV when stretched, so its dE/d ln V is −0.07 eV and its dE/dP is 3.0 meV per GPa.", "A slope of under 1 eV in the volume is within the method's error, so even its sign is unsure."]}, "run_times": {"this_property": ["r²SCAN relaxation in a fixed cell, 9 runs (20 atoms, 90 k-points): from 16 s (1 step) to 26 s (4 steps) on 16 vCPUs (AMD EPYC), summing to 3.1 min.", "r²SCAN single point with band energies, 3 runs (20 atoms, 24 k-points): from 10 s (bands at 39 k-points) to 12 s (bands at 37 k-points) on 16 vCPUs (AMD EPYC), summing to 33 s.", "Together these used 58 vCPU-minutes."]}}